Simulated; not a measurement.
{"formula": "CdSiAs2", "space_group": "I-42d", "property": "the electronic and static permittivities, Born charges and optical vibrations at Γ", "method": {"name": "the dielectric response, starting from the crystal as relaxed in HSEsol", "program": "our DFT code", "run_in": "HSEsol", "as_run": ["Our DFT code calculated the response to a field and the vibrations at Γ by perturbation theory in HSEsol, for the relaxed crystal. The force constants come from a coarser k-mesh than usual, and are corrected by the change that r²SCAN shows between the two."], "by_quantity": ["birefringence: HSEsol, of the electrons alone, at long wavelengths; in size", "refractive index: HSEsol, of the electrons alone, at long wavelengths"], "in_general": "Perturbation theory gives the electronic permittivity and, except in most magnets, the Born charges. Where it can't take the ground state's functional, another stands in. Harmonic vibrations give the ions' part. Against measurements, r²SCAN's electronic permittivity was typically 5% off (HSE06's 2%), at worst 31% high or 66% low, and the top frequency 3%. Across 120 crystals, r²SCAN's static permittivity was typically 4% off below 20, and 21% above. Our DFT code gives the electrons' response and force constants. A repeat uses VASP. Our own scripts take slopes where runs give only forces or Berry phases, impose symmetry and sum rules, find the modes, and apply Gonze and Lee's formulas."}, "notes": ["Our DFT code calculated the response to a field and the vibrations at Γ by perturbation theory in HSEsol, for the relaxed crystal. The force constants come from a coarser k-mesh than usual, and are corrected by the change that r²SCAN shows between the two."], "values": {"electronic_permittivity": 10.68, "static_permittivity": 12.7, "refractive_index": 3.268, "birefringence": 0.017, "lowest_optical_vibration_at_Γ_in_cm⁻¹": 52, "highest_vibration_at_Γ_without_the_longitudinal_shift_in_cm⁻¹": 403, "highest_vibration_at_Γ_with_the_longitudinal_shift_in_cm⁻¹": 417}, "structure": {"cell": {"a": 5.854, "c": 10.895}, "sites": [["Cd", "4a", 0, 0, 0], ["Si", "4b", 0, 0, 0.5], ["As", "8d", 0.2891, 0.25, 0.125]], "relaxed_in": "HSEsol", "starting_structure": "a calculated one from the Materials Project"}, "notes_on_the_results": {"notes": ["Electronic permittivity ε∞, with the ions held: 10.71 in the plane of a and b and 10.60 along c, with a mean of 10.68. Well below the gap and above the vibrations, the mean gives a refractive index of 3.268, and the birefringence is 0.017, with the lower index for a field along c.", "Born charges in e, as means over directions: Cd +2.06 (principal values +1.70, +2.23 and +2.23), Si +1.97, As −2.01 (principal values −2.19, −2.04 and −1.81).", "Static permittivity, with the ions free and the cell held: 12.9 in the plane of a and b and 12.4 along c, with a mean of 12.7. Of the 2.05 that the ions add to the mean, 0.47 comes from the vibration at 403 cm⁻¹ (kinetic energy 79% Si and 21% As), 0.39 from that at 184 cm⁻¹ (56% As and 35% Cd) and 0.36 from that at 119 cm⁻¹ (53% As, 30% Cd and 17% Si). The polar vibrations' mean frequency, weighted by what each adds and taken over inverse squares, is 177 cm⁻¹. That leaves out those under 87 cm⁻¹, which together add only 0.06.", "Optical vibrations at Γ, without the longitudinal shift, in cm⁻¹: 52* (×2), 80, 87*, 119* (×2), 184* (×2), 189, 201, 201* (×2), 207*, 219, 229, 384* (×2), 387*, 397, 403* (×2). Those marked * are infrared-active. The lowest one's kinetic energy is 63% Cd and 35% As, and the highest one's 79% Si and 21% As. With the field that a long polar wave brings, the highest frequency in any direction is 417 cm⁻¹."]}, "run_times": {"this_calculation": ["Our DFT code, HSEsol DFPT Γ-point phonons with their ground state (8 atoms, 32 k-points): 4.4 min on 16 vCPUs (AMD EPYC).", "Our DFT code, r²SCAN DFPT Γ-point phonons with their ground state (8 atoms, 32 k-points): 26 s on 4 vCPUs (AMD EPYC).", "Our DFT code, r²SCAN DFPT Γ-point phonons with their ground state (8 atoms, 147 k-points): 59 s on 16 vCPUs (AMD EPYC).", "Our DFT code, HSEsol single point (8 atoms, 75 k-points): 64 s on 16 vCPUs (Intel Xeon).", "Our DFT code, HSEsol DFPT permittivity and Born charges with their ground state (8 atoms, 75 k-points, 1,600-point non-uniform k-mesh for the field's response in a reduced basis, 2×2×2 k-mesh for the exact exchange in that response): 28 min on 32 vCPUs (AMD EPYC).", "Together these used 17 vCPU-hours."]}}